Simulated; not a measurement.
{"property": "adsorption energy", "adsorbate": "BMe3", "adsorbate_name": "trimethylborane", "adsorbate_formula": "C3H9B", "surface": "Ir(111), with a quarter layer of O in fcc hollows (2×2)", "series": ["Adsorption of compounds of B on Ir(111), with a quarter layer of O in fcc hollows (2×2), changing the ligands", "Adsorption of the compounds MMe3 on Ir(111), with a quarter layer of O in fcc hollows (2×2), changing the central atom M"], "definition": "The energy of the slab with one adsorbate, less those of the relaxed clean slab and the free adsorbate, so that a negative one means binding. It has no zero-point, thermal or spin–orbit term.", "method": "Plane-wave PAW DFT, with a dipole correction and Gaussian smearing of 0.2 eV, extrapolated to none. r²SCAN+rVV10 relaxed the slabs at a cutoff of 570 eV with a shifted 2×2 mesh, and their energies are single points with a shifted 3×3 mesh. rev-vdW-DF2 and vdW-DF2 each relaxed the lowest structure and its references again, with no search of its own (so a looser form may be lower in it) and with the slab scaled to its own lattice, at 510 eV (570 for vdW-DF2). The free adsorbate is in a box, at Γ with 0.01 eV of smearing, relaxed from a conformer that the learned potential OrbMol chose. The DFT code's cutoffs are the middle of a smooth edge, and its single points have its search for lower electronic states. The slab's runs have no spin.", "slab": "The slab was cut from the bulk crystal, with 4 atomic layers. The lowest 2 are held at the bulk's places. Its cell has 64 Ir and 4 O, and one adsorbate on one side, which is 0.98 per nm².", "search": "The learned potential PET-MAD with D3 and another learned potential proposed poses from 240 starts and 48 further moves. DFT took a few steps in 10 trials, and went on to relax 4. The search was for the whole molecule, and didn't look for its reactions, whose products may lie much lower. Starts were put in contact, so a barrier may lie between the gas and a structure here.", "known_errors": "This sort of face wasn't checked against measurements. On others r²SCAN+rVV10 mostly bound small adsorbates too strongly, with mean errors of 23% for atoms, radicals and CO on bare metals, 31% for other molecules there and 41% on bare conducting compounds. Against the RPA on its own structures, on Cu, Ru, Mo and TiN, r²SCAN+rVV10 bound molecules more strongly by 0.42 eV on average (44%, in 38 cases), and atoms and radicals by 0.45 eV (12%, in 17). rev-vdW-DF2 did so by 21% and 13%. In 70 random cases, two searches that were at least as thorough as this one differed by over 0.05 eV in five (by up to 1.2 eV, or about 50%), and in a sixth only one of them found a minimum with the molecule whole. So a lower structure is missed in a few per cent or more. In 25 cases, 1.3 to 2 times the area moved the energy by 0.02 eV on average (1%), and 0.19 at most. On ten metallic faces two more held layers moved CO's and O's energies by 0.06 eV on average (2%), and by 0.13 at most. ", "adsorption_energy_eV": {"r²SCAN+rVV10": -0.68, "rev-vdW-DF2": -0.54, "vdW-DF2": -0.46}, "agreement": "The 3 functionals agree on the sign. They span 0.22 eV, or 32% of r²SCAN+rVV10's value.", "log10_of_the_desorption_rate_per_s": {"about": "Only an estimate, which takes the binding energy for the barrier. Its prefactor of 1e16 per second is assumed, and could be off by two or three powers of ten. Each 0.1 eV of error in the energy is about another, and r²SCAN+rVV10 mostly binds too strongly, so the true rate is probably higher, and may lie outside the range. A reaction may come first.", "150 °C": {"r²SCAN+rVV10": 8, "range_over_the_functionals": [8, 11]}, "300 °C": {"r²SCAN+rVV10": 10, "range_over_the_functionals": [10, 12]}}, "in_r²SCAN+rVV10": {"geometry": {"about": "A bond here is a distance within 0.4 Å of the sum of two covalent radii, or 0.3 Å with H.", "binding": "Its B is bonded to 1 O of the surface.", "bonds_to_the_surface": {"adsorbate B (which had bonds to 3 C) to surface O (which had bonds to 3 Ir)": {"ang": [1.67], "bond_index_ICOBI": [0.55]}}, "height_of_its_lowest_B_over_the_outermost_O_ang": 1.69, "its_most_changed_bonds_free_and_adsorbed_ang": {"B–C": [[1.568, 1.61], [1.567, 1.609], [1.567, 1.609]], "C–H": [[1.091, 1.103], [1.091, 1.102], [1.099, 1.095], [1.093, 1.097]]}, "angles_free_and_adsorbed_deg": {"at its bonded B": [[119.6, 120.1, 120.3], [115.7, 115.7, 115.8]]}, "largest_move_in_the_slab_but_for_H_ang": {"O": 0.03}, "shortest_distance_to_its_periodic_images_ang": 6.54}, "parts_of_the_energy_eV": {"straining_the_slab": 0.04, "straining_the_adsorbate": 0.52, "joining_the_two_in_those_shapes": -1.24}, "rVV10's_term_within_the_whole_eV": -0.49, "bader_charges_e": {"net_on_the_adsorbate's_atoms": 0.08, "at_its_closest_bonds_before_and_after": {"adsorbate B (which had bonds to 3 C)": [2.08, 2.05], "surface O (which had bonds to 3 Ir)": [-0.83, -1.0]}}, "dipole_of_the_free_adsorbate_debye": 0.04, "work_function_clean_and_covered_eV": [5.76, 5.95], "other_relaxed_structures": [{"binding": "1 of its H is bonded to 1 Ir of the surface.", "closest_bonds": ["adsorbate H (which had bonds to 1 C) to surface Ir, 1.94 Å"], "energy_from_the_same_zero_eV": -0.65}], "structure": {"about": "In Å, from the slab's nearest atom, with z along the outward normal.", "cell_ang": [[10.844, 0.0, 0.0], [-5.422, 9.391, 0.0], [0.0, 0.0, 29.0]], "adsorbate": ["B -0.02 -0.01 1.67", "C -1.19 -1.06 1.99", "H -1.42 -1.06 3.07", "H -0.94 -2.09 1.72", "H -2.13 -0.79 1.48", "C -0.34 1.53 2.02", "H -0.25 1.71 3.09", "H 0.36 2.22 1.53", "H -1.36 1.83 1.73", "C 1.47 -0.50 2.02", "H 2.24 0.23 1.74", "H 1.72 -1.46 1.53", "H 1.58 -0.67 3.10"], "nearest_atoms_of_the_slab": ["O 0.00 0.00 0.00", "Ir -2.70 -1.56 -1.29", "Ir 0.00 3.12 -1.29", "Ir 2.71 -1.56 -1.29", "Ir 0.00 -1.64 -1.25", "Ir -1.42 0.82 -1.25", "Ir 1.42 0.82 -1.25", "Ir -1.30 -3.88 -1.22", "Ir -2.71 3.06 -1.22", "Ir 4.01 0.82 -1.22", "O -2.71 -4.70 -0.03", "O -2.71 4.69 -0.03", "O 5.42 0.01 -0.03", "Ir -4.01 0.82 -1.22", "Ir 1.29 -3.88 -1.22", "Ir 2.71 3.07 -1.22"]}}, "as_the_other_functionals_relaxed_it": {"rev-vdW-DF2": {"lattice_longer_by_percent": 0.6, "bond_from_its_B_to_O_ang": 1.65}, "vdW-DF2": {"lattice_longer_by_percent": 4.0, "binding": "No atom of it is within bonding distance of the surface, and it has no ordinary hydrogen bond.", "distance_from_its_B_to_O_ang": 2.59}}, "orbital_levels_from_the_vacuum_eV": {"about": "An empty level within 1.2 eV of the vacuum is left out.", "r²SCAN+rVV10": {"free_adsorbate": {"highest_filled": -7.38}}}, "runs_below": "They are those on the slab with its adsorbate, and any that ran out of memory. The references' had like inputs, and are left out with their warnings. The first steps were stopped after six on purpose, which the DFT code can call a failure.", "run_times": ["relaxations with a learned potential, and not DFT (81 atoms): 15 s on one shared H100.", "search for poses with the learned potential PET-MAD-S 1.6.0 and D3 (81 atoms): 920 s on 16 vCPUs (Intel Xeon).", "r²SCAN+rVV10 first steps from several poses in the DFT code, 3 runs (81 atoms): 520 to 2,214 s each on 8 vCPUs (AMD EPYC, Intel Xeon).", "r²SCAN+rVV10 relaxation, 4 runs (81 atoms): 691 to 1,405 s each on 8 vCPUs (AMD EPYC, Intel Xeon).", "r²SCAN+rVV10 single point, 2 runs (81 atoms): 439 to 2,237 s each on 8 vCPUs (AMD EPYC, Intel Xeon).", "rev-vdW-DF2 relaxation (81 atoms): 566 s on 8 vCPUs (Intel Xeon).", "rev-vdW-DF2 single point (81 atoms): 167 s on 8 vCPUs (AMD EPYC).", "vdW-DF2 relaxation (81 atoms): 1,784 s on 8 vCPUs (Intel Xeon).", "vdW-DF2 single point (81 atoms): 142 s on 16 vCPUs (Intel Xeon)."]}